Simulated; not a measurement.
{"formula": "NiIr3O6", "space_group": "P2/m", "property": "surface energy and work function", "of": {"face": "(1 1 -1)", "termination": "O, with 2 O at 0.19 Å beneath it as cut"}, "method": {"name": "r²SCAN on a slab", "program": "dft", "known_error": "In our r²SCAN tests on four faces of Fe and Ni, work functions were 0.25 to 1.0 eV too low, and Fe's mean surface energy matched measurement; other magnets' are untested."}, "notes": ["The slab was started in the crystal's magnetic order, and no other was tried at the face.", "The surface stress is rough: in our test on one face of a metal, it went from 0.8 to 1.9 N/m with the mesh and the thickness.", "The moments are sizes, for each element's outermost atoms, however deep those lie. Each is within a sphere whose radius is about 0.4 of its atom's shortest bond, so a change in that bond at the face changes the value by that alone.", "The cut breaks 9.6 Ir–O (1.94 to 2.05 Å) and 4.8 Ni–O (2.10 Å) bonds per nm², for the two new faces together.", "The slab's atoms weren't shaken in DFT, so any distortion that orders the orbitals at the face may have been missed. In our tests with a U on six faces whose ions have a choice of orbitals, shaking lowered two surface energies, by 12 and 23%.", "The slab is bare and stoichiometric. A learned potential (PET-OMat) chose its cut and starting positions, from which r²SCAN relaxed it. A reconstruction may have been missed, and no other thickness was tried.", "The values leave out spin–orbit coupling.", "The remaining notes are on the crystal's structure and ground state.", "Without a U, r²SCAN can turn an insulating oxide or halide with moments into a metal.", "r²SCAN can give a metal moments that are too large, or that the real one lacks, and can choose the wrong order."], "caution": "Some of these results are doubtful; see the notes after them.", "structure": {"cell": {"a": 6.053, "b": 3.105, "c": 6.185, "beta": 109.32}, "sites": [["Ni", "1a", 0, 0, 0], ["Ir", "1e", 0.5, 0.5, 0], ["Ir", "1f", 0, 0.5, 0.5], ["Ir", "1g", 0.5, 0, 0.5], ["O", "2m", 0.1894, 0, 0.4903], ["O", "2m", 0.3987, 0, 0.1612], ["O", "2n", 0.1315, 0.5, 0.8477]], "relaxed_in": "r²SCAN", "starting_structure": "a calculated one from the Alexandria database", "slab": {"atoms": 80, "thickness_A": 10.5, "surface_cell": {"a": 6.8, "b": 12.24, "gamma": 88.5}}}, "values": {"surface_energy_J_per_m2": 1.31, "work_function_eV": 5.08, "tensile_surface_stress_averaged_over_directions_N_per_m": 1.8, "outer_atoms_move_out_from_slab_middle_A": {"O": 0.06}, "moment_within_spheres_of_topmost_atoms_μB": {"Ni": 1.53}, "their_moment_within_spheres_in_the_crystal_μB": {"Ni": 1.57}}, "ground_state": {"method": "r²SCAN", "program": "dft", "energy_above_hull_meV_per_atom": 147, "magnetic_order": "ferromagnetic"}, "notes_on_the_results": {"notes": ["In r²SCAN+U (U = 2.4 eV on Ni) the crystal is a metal. Here it's relaxed and cut without the U, which our slabs keep only for closed shells, or for magnets with a clear gap. The slab's d or f electrons may still have settled in other orbitals than the crystal's, which isn't checked directly.", "The remaining notes are on the crystal's structure and ground state.", "The crystal's relaxation began in space group Cmmm with 10 atoms in the primitive cell, and didn't keep that symmetry."]}, "run_times": {"this_property": ["The learned potential PET-OMat, first guess at the structure, which DFT may not use (20 atoms): 11 s on 4 vCPUs (AMD EPYC).", "The learned potential PET-OMat, screening and relaxations of candidate slabs, 4 runs: from 2.1 min (at most 96 atoms, 1 face) to 5.6 min (at most 96 atoms, 10 faces) on 16 vCPUs, summing to 14 min.", "r²SCAN relaxation in a fixed cell, 2 runs (spin-polarised, cell with vacuum): 1.9 min (40 atoms, 36 k-points, 5 steps) and 6.4 min (80 atoms, 18 k-points, 6 steps) on 16 vCPUs.", "r²SCAN relaxation in a fixed cell (20 atoms, 72 k-points, spin-polarised, cell with vacuum, 8 steps): 2.4 min on 4 vCPUs (AMD EPYC 9R45).", "r²SCAN single point, 4 runs (spin-polarised): from 55 s (20 atoms, 972 k-points) to 8.1 min (80 atoms, 40 k-points, cell with vacuum) on 16 vCPUs, summing to 13 min.", "r²SCAN single point (20 atoms, 162 k-points, spin-polarised, cell with vacuum): 1.9 min on 4 vCPUs (AMD EPYC 9R45).", "r²SCAN single point (20 atoms, 1,080 k-points, spin-polarised): 6 s on one H100 GPU.", "Together these used 9.6 vCPU-hours and 6 s of an H100.", "These runs were for 3 cuts of its faces together."]}}